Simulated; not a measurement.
{"formula": "Ti4Cu3Ga", "space_group": "R-3m", "property": "magnetic ground state among collinear orders", "method": {"name": "r²SCAN", "program": "dft", "known_error": "On metals with no moment on V to Ni or in an f shell in our tests, it told rightly whether a magnet has a net moment or is an antiferromagnet in 4 of 7, gave moments to 7 of 18 that have no magnetic order, and made weak magnets' moments several times too large. Its competing phases and elements may have used any of our builds. Put on one zero, their energies agreed within 0.13 meV per atom in nine of ten, but about one magnetic run in fifty ended in another state."}, "notes": ["The moments are spins alone, and a site's is that within a sphere whose radius is about 0.4 of its atom's shortest bond.", "A label such as Ti1 counts that element's sites, in the structure's order.", "r²SCAN can give a metal moments that are too large, or that the real one lacks, and can choose the wrong order."], "caution": "Some of these results are doubtful; see the notes after them.", "values": {"magnetic_order": "ferromagnetic", "kind_of_order_is_decided_in_this_method": false, "net_moment_μB_per_formula_unit": 2.93, "magnetisation_T": 0.29, "site_moments_μB": {"Ti1": 0.36, "Ti2": 0.69, "Cu1": 0.1, "Cu2": 0.06}, "spin_polarisation_at_fermi_level_percent": -1, "list_of_orders": [{"order": "parallel spins", "energy_meV_per_magnetic_atom": 0}, {"order": "spins opposed in none of the Ti2–Ti2 pairs at 3.00 Å and all of the Ti1–Ti1 pairs at 3.18 Å", "energy_meV_per_magnetic_atom": 2.3}, {"order": "spins opposed in 1/3 of the Ti2–Ti2 pairs at 3.00 Å and 1/3 of the Ti1–Ti1 pairs at 3.18 Å", "energy_meV_per_magnetic_atom": 11.8}, {"order": "spins opposed in all of the Ti2–Ti2 pairs at 3.00 Å and none of the Ti1–Ti1 pairs at 3.18 Å", "energy_meV_per_magnetic_atom": 38}]}, "structure": {"cell": {"a": 4.368, "c": 21.343}, "sites": [["Ti", "6c", 0, 0, 0.1212], ["Ti", "6c", 0, 0, 0.3714], ["Cu", "3a", 0, 0, 0], ["Cu", "6c", 0, 0, 0.2469], ["Ga", "3b", 0, 0, 0.5]], "relaxed_in": "r²SCAN", "starting_structure": "a calculated one from the Alexandria database"}, "ground_state": {"method": "r²SCAN", "program": "dft", "energy_above_hull_meV_per_atom": 70}, "notes_on_the_results": {"notes": ["By their coarse meshes of k-points, the list's energies can be several meV off.", "The polarisation is averaged over about 0.1 eV, and is negative since it favours the minority spin.", "In a separate calculation of its elastic constants at 0 K, a strain lowered the structure's energy, so it came out mechanically unstable. These values are for it undistorted.", "The magnetic order is undecided, since the lowest states are too close to rank with confidence. One of them has opposed spins and no net moment, and the values are for another.", "This is the lowest state found from 19 collinear starts. The list's distances and energies, per Ti, are from rougher runs with fewer k-points, on the structure relaxed from parallel spins. With the two compared states relaxed and with the full k-points, the best other state lies 1.3 meV per Ti higher. The list leaves out further states, from +15.7 up."]}}